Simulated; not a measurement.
{"formula": "K2CrO3(SO4)", "space_group": "P2_1/c", "property": "relaxed structure and formation energy", "method": {"name": "r²SCAN", "program": "dft", "known_error": "On oxides and halides in our tests, it missed measured formation enthalpies by 0.07 eV per atom and volumes by 1% on average. Its competing phases and elements may have used any of our builds. Put on one zero, their energies agreed within 0.13 meV per atom in nine of ten, but about one magnetic run in fifty ended in another state."}, "notes": ["The hull is built from a list of measured and predicted phases of these elements, in the same method. Most of those were relaxed by a learned potential and then loosely by DFT, which in a few left the potential's cell as it was.", "In our tests the cohesive energies of 22 transition metals missed by 0.4 eV per atom on average, and a compound carries its elements' errors in proportion.", "A label such as K1 counts that element's sites, in the structure's order.", "Our list of phases has no other structure of this formula, so none was compared.", "In a chromate or an alkali metal's vanadate, the gap in r²SCAN can be too wide, as four were by 15 to 23% in our tests."], "structure": {"cell": {"a": 7.351, "b": 7.347, "c": 14.634, "beta": 118.11}, "sites": [["K", "4e", 0.0255, 0.1144, 0.1555], ["K", "4e", 0.4523, 0.7207, 0.639], ["Cr", "4e", 0.0972, 0.1656, 0.42], ["S", "4e", 0.4917, 0.7125, 0.8847], ["O", "4e", 0.0321, 0.7039, 0.5435], ["O", "4e", 0.0357, 0.0074, 0.6402], ["O", "4e", 0.163, 0.219, 0.847], ["O", "4e", 0.3289, 0.0886, 0.5318], ["O", "4e", 0.3641, 0.5818, 0.8055], ["O", "4e", 0.3893, 0.7021, 0.4376], ["O", "4e", 0.4084, 0.1571, 0.1525]], "relaxed_in": "r²SCAN", "before_relaxation": {"source": "a calculated one from the Materials Project", "space_group": "P2_1/c", "cell": {"a": 7.53, "b": 7.523, "c": 15.023, "beta": 118.62}, "sites": [["K", "4e", 0.0238, 0.1194, 0.1559], ["K", "4e", 0.4583, 0.7074, 0.6358], ["Cr", "4e", 0.0926, 0.1687, 0.4195], ["S", "4e", 0.4972, 0.7088, 0.8835], ["O", "4e", 0.0384, 0.703, 0.5455], ["O", "4e", 0.0388, 0.0034, 0.6412], ["O", "4e", 0.156, 0.2155, 0.8468], ["O", "4e", 0.3229, 0.0921, 0.5304], ["O", "4e", 0.3729, 0.5744, 0.8093], ["O", "4e", 0.3963, 0.7007, 0.4334], ["O", "4e", 0.4065, 0.1672, 0.1561]]}}, "values": {"formation_energy_eV_per_atom": -1.931, "energy_above_hull_meV_per_atom": 0, "cohesive_energy_eV_per_atom": 4.48, "band_gap_eV": 2.77, "gap_is_direct": true, "least_direct_gap_eV": 2.77, "density_g_per_cm3": 2.61, "volume_Å3_per_atom": 15.85, "magnetic_order": "none", "dimensions_of_bonding": 3, "is_polar": false, "nearest_neighbours_Å": {"S–O": 1.45, "Cr–O": 1.59, "K–O": 2.73}, "neighbours": {"K1": "9 O (8 at 2.77 to 2.87 and 1 at 3.35 Å) [1 more O at 3.88 Å]", "K2": "8 O at 2.73 to 3.04 Å", "Cr": "4 O (1 at 1.59, 2 at 1.61 and 1 at 1.81 Å) [CrO₄ tetrahedron, uneven bonds]", "S": "4 O (1 at 1.45, 2 at 1.46 and 1 at 1.59 Å)", "O1 and O3": "1 Cr at 1.61 Å and 3 K at 2.73 to 2.87 Å", "O2": "1 Cr at 1.59 Å and 2 K at 2.79 and 3.35 Å", "O4": "1 S at 1.59 Å, 1 Cr at 1.81 Å (S–O–Cr 127°) and 1 K at 3.04 Å", "O5 and O7": "1 S at 1.46 Å and 3 K at 2.81 to 2.98 Å", "O6": "1 S at 1.45 Å and 2 K at 2.76 and 2.77 Å"}, "shortest_distances_of_other_pairs_Å": {"K–Cr": 3.46, "K–K": 3.79}, "lowest_mixture_of_other_formulas": [{"formula": "K2SO4", "space_group": "Pnma", "share_of_atoms": 0.424, "formation_energy_eV_per_atom": -2.047, "structure_is_from": "the Materials Project"}, {"formula": "KCr3O8", "space_group": "C2/m", "share_of_atoms": 0.364, "formation_energy_eV_per_atom": -2.062, "structure_is_from": "the Materials Project"}, {"formula": "K2S2O7", "space_group": "C2/c", "share_of_atoms": 0.167, "formation_energy_eV_per_atom": -1.808, "structure_is_from": "the Materials Project"}, {"formula": "O2", "space_group": "C2/m", "share_of_atoms": 0.045, "formation_energy_eV_per_atom": -0.028, "structure_is_from": "the Materials Project"}], "energy_above_that_mixture_meV_per_atom": -11}, "notes_on_the_results": {"notes": ["DFT reaches this structure both by itself and after a learned potential has taken the relaxation's first steps. No distortion of lower symmetry was looked for, except any that an order of spins or orbitals brings, so the crystal may be unstable against one.", "Through its 4 O, Cr shares a corner with 1 S. Through its 4 O, S shares a corner with 1 Cr. That count leaves out K.", "The formation energy is relative to bcc K, antiferromagnetic bcc Cr, orthorhombic S₈ and O₂ molecules.", "The relaxed crystal is itself among the listed phases, one from the Materials Project, and the Materials Project or the COD lists a sample in its space group.", "No moments survive from a start with parallel spins.", "The band gap is direct, at the zone-boundary point k = (0.5, 0, 0). Here k is in the reciprocal axes of the conventional cell."]}, "run_times": {"relaxation_and_ground_state": ["The learned potential PET-OMat, first guess at the structure, which DFT may not use (44 atoms): 11 s on 4 vCPUs (AMD EPYC).", "r²SCAN single point, 3 runs (44 atoms): from 19 s to 21 s (both of those: 18 k-points, spin-polarised) on 16 vCPUs (AMD EPYC), summing to 60 s.", "r²SCAN relaxation, 2 runs (44 atoms): 16 s (8 k-points, 7 steps) and 26 s (18 k-points, 9 steps) on 16 vCPUs (AMD EPYC).", "r²SCAN single point with band energies, 2 runs (44 atoms, 18 k-points): 32 s (bands at 67 k-points) and 35 s (bands at 49 k-points) on 16 vCPUs (AMD EPYC).", "Together these used 46 vCPU-minutes."]}}